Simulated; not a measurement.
{"formula": "HgGa4P4Se", "space_group": "R3m", "property": "large polarons", "method": {"name": "r²SCAN, by Fröhlich's model and Feynman's solution of it, from the band masses, the Born charges and the vibrations at Γ", "program": "dft", "known_error": "In our tests on six simple semiconductors and halides, the electrons' coupling lay within 20% of the value that follows from measurements in five (listed by Devreese, arXiv:cond-mat/0004497) and was half of it in CuCl (whose measured phonon we took from memory), and holes, edges of d or f bands and compounds of Pb, Bi or Po weren't tested."}, "notes": ["Spin–orbit coupling is left out. Where an edge is made of the levels of Hg or Se, other than s levels, it can change that carrier's mass severalfold, and the other values change with the mass.", "Masses are in electron masses, at the polar phonons' energy from each band edge, and α is the Fröhlich coupling. The model leaves out short-range forces, which can trap a carrier whatever its α.", "The remaining notes are on the crystal's structure and ground state.", "With spin–orbit coupling a gap in r²SCAN is usually too narrow, so it needn't be nearer the real one than the gap without."], "caution": "Some of these results are doubtful; see the notes after them.", "values": {"electron_frohlich_coupling": null, "electron_polaron_binding_meV": null, "electron_polaron_mass_m_e": null, "hole_frohlich_coupling": null, "hole_polaron_binding_meV": null, "hole_polaron_mass_m_e": null, "mean_longitudinal_polar_phonon_meV": null}, "structure": {"cell": {"a": 3.904, "c": 49.27}, "sites": [["Hg", "3a", 0, 0, 0], ["Ga", "3a", 0, 0, 0.1919], ["Ga", "3a", 0, 0, 0.398], ["Ga", "3a", 0, 0, 0.5885], ["Ga", "3a", 0, 0, 0.795], ["P", "3a", 0, 0, 0.0494], ["P", "3a", 0, 0, 0.2399], ["P", "3a", 0, 0, 0.4461], ["P", "3a", 0, 0, 0.843], ["Se", "3a", 0, 0, 0.6374]], "relaxed_in": "r²SCAN", "starting_structure": "a calculated one, made by putting other elements into a structure from the Materials Project or the Crystallography Open Database and relaxing it with the learned potential PET-OMat"}, "ground_state": {"method": "r²SCAN", "program": "dft", "energy_above_hull_meV_per_atom": 29, "magnetic_order": "none"}, "notes_on_the_results": {"notes": ["A polar vibration is so soft that the coupling depends on small errors in the forces. The lowest polar one lies at 24 cm⁻¹, and its kinetic energy is 54% Hg, 28% Ga and 12% P. Adding (2.5 meV)² to the square of each vibration's energy changes the coupling by more than our limit of 8%.", "ε∞ is 9.78 and ε₀ is 14.0, and 1/ε∞ − 1/ε₀, as a mean over directions, is 0.0306. The longitudinal polar modes that screen most lie between 3 and 48 meV. One mean stands for them only roughly. Of all this, only ε∞ counts as a value.", "Electrons, at Γ: the conductivity mass is 0.11, and α uses ⟨√m⟩² = 0.11. Summed over the polar modes, α is 0.32, and with a mean phonon of 18 meV the length √(ħ/2mω) is 43.5 Å. The polaron is bound by 5.9 meV, and its mass is 0.12. None of these numbers for the electrons counts as a value, since they rest on that soft vibration.", "Holes, at Γ: the conductivity mass is 0.77, and α uses ⟨√m⟩² = 0.81, over 2 bands. Summed over the polar modes, α is 0.81, and with a mean phonon of 20 meV the length √(ħ/2mω) is 15.5 Å. The polaron is bound by 15.9 meV, and its mass is 0.92. With the band's anisotropy, the coupling is taken to add to the polaron's mass as α = 0.96 would in a round band. By direction and band, the masses run from about 0.12 to 8.4 or more, so one mass stands for them only roughly. None of these numbers for the holes counts as a value, since they rest on that soft vibration.", "With so narrow a calculated gap, ε∞ and a light band's mass can be far off, and the polarons' values with them.", "The remaining notes are on the crystal's structure and ground state.", "Without spin–orbit coupling, a narrow gap in r²SCAN of a compound of Sb, Te, Hg or Tl can be too wide as well as too narrow."]}, "run_times": {"this_property": ["r²SCAN DFPT Γ-point phonons, permittivity and Born charges with their ground state (10 atoms, 128 k-points, 1,024-point k-mesh for the density and further k-points of its own for the field's response): 2.3 min on 16 vCPUs (AMD EPYC).", "r²SCAN single point with band energies, 2 runs (10 atoms, 49 k-points): 12 s (bands at 11 k-points) and 22 s (bands at 56 k-points) on 4 vCPUs (AMD EPYC).", "Together these used 39 vCPU-minutes."]}}